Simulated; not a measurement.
{"formula": "EuB3O6", "space_group": "C2/c", "property": "Mössbauer parameters", "of": {"nucleus": "151Eu"}, "method": {"name": "r²SCAN", "program": "dft", "known_error": "In our tests its isomer shifts missed 26 measured ones by 1.3 mm/s on average, of a range of 14."}, "notes": ["The parameters are for atoms at rest. Velocities are for the γ ray of 21.54 keV. The coupling is eQVzz, for the ground level's tabulated quadrupole moment Q of +903 mb (Stone, IAEA, INDC(NDS)-0833, 2021).", "The isomer shift is against EuF₃, from the density at the nucleus by a straight line that is fitted to the measured shifts of 26 sites. It spreads the shifts of Eu(II) about half as widely again as they are measured. For Eu(III) it has held only in oxides and a fluoride. Beside Cl and Br, r²SCAN left that ion partly divalent, and its shift 4 mm/s too low. We haven't compared this nucleus's calculated couplings with measured ones.", "Spin–orbit coupling is left out, which can move the gradients at and beside Eu. In our tests it moved some heavy elements' by next to nothing, and Bi's in Bi₂Se₃ by over half.", "The gradients are those of the magnetic state, whose order, uneven filling of the orbitals or slight distortion can give a site a gradient or an asymmetry that the structure's symmetry forbids.", "The remaining notes are on the crystal's structure and ground state.", "r²SCAN puts Eu's filled 4f levels too high, which narrows the gap of a compound of divalent Eu or closes it, and its volume can be 5% too small. It also binds trivalent Eu too weakly, by about 0.6 eV for each Eu atom beyond its usual error, in our test against measurement.", "Beside the open 4f shell of trivalent Ce, Eu or Yb, the gap in r²SCAN usually opens at the 4f levels, and was 4 to 8 times too narrow in our tests on five oxides.", "r²SCAN can choose the wrong magnetic order, or give one to a crystal that really has none."], "caution": "The crystal's structure or ground state is in some doubt; see the notes after the results.", "values": {"sites": {"Eu": {"isomer_shift_mm_per_s": 0.8, "quadrupole_coupling_mm_per_s": null}}}, "structure": {"cell": {"a": 9.807, "b": 8.146, "c": 6.275, "beta": 126.86}, "sites": [["Eu", "4e", 0, 0.2147, 0.25], ["B", "4e", 0, 0.7717, 0.25], ["B", "8f", 0.2326, 0.4339, 0.0935], ["O", "8f", 0.1005, 0.323, 0.9946], ["O", "8f", 0.1027, 0.1219, 0.7062], ["O", "8f", 0.2146, 0.4102, 0.5159]], "relaxed_in": "r²SCAN", "starting_structure": "a measured one from the Crystallography Open Database"}, "ground_state": {"method": "r²SCAN", "program": "dft", "energy_above_hull_meV_per_atom": 19, "magnetic_order": "ferromagnetic", "kind_of_order_is_decided_in_this_method": false}, "notes_on_the_results": {"notes": ["At Eu the calculation gives a quadrupole coupling eQVzz of ±16.02 mm/s, from Vzz = ±12.7 and η = 0.97, with Vzz in 10²¹ V/m².", "No quadrupole coupling is given as a value, since the f shell isn't half full, and this calculation can't be relied on for which of its orbitals are filled.", "No hyperfine field is given, since in our tests at Eu and Gd its contact part was 3 to 8 times the whole measured field.", "The remaining notes are on the crystal's structure and ground state.", "Its Eu has a moment of about 6 μB, which marks it as trivalent, or nearly so. The real trivalent ion has no moment in its ground state, since its orbital moment, which is left out here, cancels its spin. r²SCAN also puts its one empty majority-spin 4f level at or just above the Fermi level, which closes any real gap or makes it far too narrow.", "The magnetic order is undecided, since the lowest states are too close to rank with confidence."]}, "run_times": {"this_property": ["r²SCAN single point with electric field gradients, 2 runs (20 atoms, spin-polarised): 1.7 min (448 k-points) and 2.0 min (10×10×10 k-mesh) on 16 vCPUs (AMD EPYC)."]}}